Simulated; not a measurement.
{"material": "amorphous Zn₄₄Ga₂₈Sn₂₈ oxide", "family": "amorphous oxide semiconductors", "design": {"base": "Zn", "second": "Ga", "second_percent": 28, "third": "Sn", "third_percent": 28, "fourth": null, "fourth_percent": 0}, "nominal_atomic_percent": {"Ga": 11.57, "O": 58.68, "Sn": 11.57, "Zn": 18.18}, "method": "One cell of this glass, which learned potentials quenched from the melt and DFT then relaxed. One cell's values scatter about the glass's. Springs kept the hot anions from pairing. So fast a quench leaves more disorder than a real glass has, and the composition may really crystallise or unmix. VASP then calculated the cells in r²SCAN+rVV10 at one k-point, without spin. A cell counts as relaxed if no force is over 0.15 eV/Å. A learned potential proposes how the ions follow a strain or a field, and directions in which it slides are pinned. That can leave one cell's modulus a fifth too high. The moduli are Voigt's averages, an upper bound. Neighbours are counted within 1.32 times the cation's usual distance to its three nearest anions, and their means are over the cations. The mean bond length averages each kind of bond's median. The formation energy is from the elements' crystals and molecules, whose runs had their own cutoff and k-meshes, with no correction. The electrons' responses are plain r²SCAN's. ε∞ is from our DFT code, by perturbation theory on a 3×3×3 mesh, with the cells as VASP had relaxed them. The ions' part of κ is VASP's, with Born charges from a finite field at one k-point. The spectrum is VASP's, of independent electrons on a 3×3×3 mesh, with the empty bands raised by HSE06's shift. Tauc's line is fitted where α is 30,000 to 200,000 per cm, and no gap is given where it ends well below the cells' lowest transitions. The index is at 633 nm, from our DFT code's ε∞, with that spectrum's dispersion.", "check_against_measurements": {"summary": "Against measurements on dense films and bulk glasses of oxides and oxynitrides, this method's mean error, and its root-mean-square error in a change, were: density 1% low and 5% (45 cases); Young's modulus 18% low and 21% (29 cases); index 1% high and 3% (34 cases); dielectric constant κ 3% low and 37% (76 cases); Tauc gap 13% low and 23% (31 cases, and 1 with no value). Over amorphous materials of all sorts, they were 1% high and 2% for 50 bond lengths, and 1% high and 13% for 53 coordination numbers. No formation energy or thermal conductivity was compared. Those cases had ε∞ from VASP's finite field at one k-point, so the index and κ with our DFT code's ε∞ haven't been compared with measurements.", "properties": {"density": {"bar": "met", "least_change_taken_as_resolved": "12%"}, "Young's modulus": {"bar": "missed, with an error in a change of 21% (23% among films), against a bar of 11% and 64% for predicting no change", "least_change_taken_as_resolved": "26%"}, "refractive index": {"bar": "missed, with an error in a change of 4.1% among films, against a bar of 3.5% and 19% for predicting no change", "least_change_taken_as_resolved": "7%"}, "dielectric constant κ": {"bar": "missed, with an error in a change of 37% (45% among films), against a bar of 15% and 90% for predicting no change", "least_change_taken_as_resolved": "57%"}, "mean bond length": {"bar": "missed, with an error in a change of 2.7% among films, against a bar of 2% and 22% for predicting no change", "least_change_taken_as_resolved": "4%"}, "mean coordination number": {"bar": "missed, with an error in a change of 13% (15% among films), against a bar of 10% and 69% for predicting no change", "least_change_taken_as_resolved": "17%"}}}, "atoms_in_the_cell": {"Ga": 12, "O": 61, "Sn": 12, "Zn": 19}, "density_g_per_cm3": 5.753, "youngs_modulus_gpa": 106.42, "mean_coordination": 4.791, "mean_bond_length_angstrom": 1.986, "formation_energy_ev_per_atom": -1.756, "static_dielectric_constant": 14.274, "refractive_index": 2.036, "bulk_modulus_gpa": 93.455, "shear_modulus_gpa": 40.612, "electronic_dielectric_constant": 3.963, "hse06_gap_between_levels_at_gamma_ev": 2.507, "failures": [], "structure_from_the_learned_potential": {"cubic_cell_side_angstrom": 10.912, "positions_angstrom": {"Ga": [[3.176, 7.125, 6.416], [3.917, 3.552, 10.523], [0.142, 4.441, 6.605], [7.454, 0.31, 3.501], [10.558, 5.71, 3.377], [7.094, 0.452, 6.577], [5.369, 6.018, 1.816], [3.711, 7.522, 3.773], [7.637, 2.13, 9.186], [8.297, 6.79, 1.63], [3.865, 9.431, 10.695], [6.721, 4.223, 0.364]], "O": [[1.067, 9.641, 3.479], [10.441, 7.546, 3.58], [0.739, 0.585, 9.554], [7.431, 3.927, 9.588], [0.463, 8.633, 8.844], [3.42, 0.331, 4.194], [7.929, 1.29, 5.054], [10.341, 5.244, 5.127], [8.888, 5.418, 2.704], [10.251, 5.67, 9.766], [4.136, 5.407, 6.23], [10.696, 2.723, 0.562], [7.363, 6.741, 5.322], [6.813, 4.209, 5.469], [6.363, 9.836, 4.042], [9.014, 10.482, 9.407], [6.59, 7.237, 2.411], [2.172, 8.837, 6.221], [5.25, 0.126, 6.61], [7.66, 5.88, 0.186], [2.456, 6.635, 10.389], [9.63, 2.248, 9.007], [0.758, 1.657, 4.079], [2.199, 6.807, 4.651], [10.161, 8.109, 6.309], [9.246, 10.685, 3.517], [9.072, 5.056, 7.381], [2.086, 0.997, 6.929], [7.981, 1.668, 0.097], [7.302, 2.046, 7.413], [1.518, 5.863, 7.308], [0.974, 3.495, 8.168], [3.797, 3.167, 3.991], [6.384, 1.375, 2.506], [6.291, 6.247, 8.453], [4.05, 2.633, 6.791], [1.094, 4.897, 2.616], [9.314, 8.14, 1.079], [7.814, 9.692, 6.712], [3.287, 2.123, 9.491], [3.972, 8.964, 2.731], [5.985, 0.973, 9.367], [10.158, 2.641, 6.279], [3.931, 4.645, 8.988], [1.831, 3.781, 5.641], [4.395, 10.85, 0.875], [6.312, 4.451, 2.34], [10.544, 10.492, 0.94], [2.209, 9.487, 0.623], [5.015, 8.057, 10.78], [8.536, 7.882, 8.97], [5.062, 5.299, 0.158], [4.634, 7.977, 5.317], [5.41, 2.772, 0.508], [7.097, 9.982, 0.984], [2.143, 1.263, 1.633], [3.619, 7.67, 8.108], [3.421, 10.328, 9.09], [3.764, 6.047, 2.681], [10.362, 0.012, 6.724], [2.695, 3.839, 0.883]], "Sn": [[8.27, 5.873, 9.137], [2.492, 1.851, 5.119], [2.838, 4.236, 7.418], [4.48, 6.574, 9.533], [2.605, 10.455, 2.439], [10.001, 1.008, 4.942], [0.315, 1.549, 7.833], [9.525, 9.271, 7.852], [6.173, 0.799, 0.526], [4.29, 1.017, 8.154], [9.909, 1.026, 10.713], [0.749, 8.308, 4.954]], "Zn": [[0.529, 9.377, 10.594], [9.135, 6.504, 6.0], [2.298, 0.956, 10.673], [10.175, 9.298, 2.431], [7.404, 5.185, 3.913], [1.207, 2.936, 1.835], [7.009, 8.559, 5.301], [4.549, 9.968, 5.11], [2.534, 4.821, 4.008], [0.937, 6.623, 9.129], [2.199, 9.236, 8.088], [8.271, 3.428, 6.506], [8.267, 9.074, 10.615], [10.598, 3.857, 9.958], [5.085, 3.561, 5.434], [2.239, 5.685, 1.086], [5.874, 9.06, 2.143], [6.079, 5.918, 6.584], [5.091, 2.852, 2.567]]}}, "structure_relaxed_by_dft": {"cubic_cell_side_angstrom": 10.894, "positions_angstrom": {"Ga": [[3.157, 7.108, 6.418], [3.919, 3.568, 10.495], [0.131, 4.44, 6.606], [7.439, 0.309, 3.495], [10.547, 5.698, 3.369], [7.077, 0.45, 6.561], [5.361, 6.01, 1.807], [3.713, 7.497, 3.773], [7.629, 2.123, 9.17], [8.296, 6.789, 1.626], [3.838, 9.394, 10.689], [6.723, 4.204, 0.378]], "O": [[1.051, 9.674, 3.509], [10.438, 7.542, 3.556], [0.745, 0.591, 9.547], [7.418, 3.922, 9.57], [0.458, 8.626, 8.832], [3.412, 0.336, 4.179], [7.925, 1.303, 5.043], [10.314, 5.237, 5.117], [8.879, 5.397, 2.688], [10.245, 5.666, 9.764], [4.125, 5.387, 6.203], [10.658, 2.725, 0.577], [7.348, 6.725, 5.309], [6.804, 4.203, 5.451], [6.348, 9.818, 4.044], [8.997, 10.473, 9.391], [6.589, 7.221, 2.426], [2.174, 8.836, 6.216], [5.235, 0.106, 6.599], [7.638, 5.882, 0.186], [2.466, 6.637, 10.371], [9.617, 2.242, 8.988], [0.749, 1.68, 4.052], [2.184, 6.803, 4.647], [10.156, 8.087, 6.304], [9.233, 10.667, 3.507], [9.078, 5.036, 7.376], [2.075, 0.995, 6.906], [7.962, 1.661, 0.107], [7.272, 2.049, 7.396], [1.534, 5.866, 7.297], [0.983, 3.488, 8.168], [3.786, 3.159, 3.976], [6.359, 1.367, 2.497], [6.292, 6.243, 8.434], [4.047, 2.615, 6.77], [1.106, 4.887, 2.611], [9.321, 8.131, 1.054], [7.808, 9.672, 6.703], [3.287, 2.146, 9.439], [3.963, 8.956, 2.745], [5.973, 0.953, 9.35], [10.147, 2.628, 6.265], [3.947, 4.653, 8.949], [1.82, 3.776, 5.634], [4.361, 10.838, 0.863], [6.303, 4.434, 2.334], [10.54, 10.489, 0.954], [2.191, 9.4, 0.663], [5.023, 8.037, 10.784], [8.523, 7.865, 8.952], [5.052, 5.281, 0.149], [4.639, 7.954, 5.32], [5.393, 2.759, 0.506], [7.074, 9.959, 0.984], [2.141, 1.265, 1.625], [3.632, 7.678, 8.102], [3.399, 10.323, 9.093], [3.757, 6.019, 2.683], [10.351, 0.0, 6.707], [2.653, 3.835, 0.837]], "Sn": [[8.265, 5.858, 9.129], [2.485, 1.852, 5.099], [2.838, 4.216, 7.403], [4.496, 6.571, 9.511], [2.589, 10.439, 2.433], [9.994, 1.0, 4.93], [0.316, 1.542, 7.821], [9.512, 9.254, 7.841], [6.151, 0.791, 0.522], [4.288, 1.006, 8.137], [9.894, 1.026, 10.703], [0.746, 8.312, 4.949]], "Zn": [[0.528, 9.351, 10.594], [9.111, 6.495, 5.995], [2.315, 0.992, 10.643], [10.156, 9.28, 2.429], [7.385, 5.188, 3.895], [1.195, 2.932, 1.85], [6.966, 8.538, 5.316], [4.53, 9.948, 5.091], [2.539, 4.817, 4.012], [0.94, 6.622, 9.116], [2.189, 9.23, 8.08], [8.261, 3.418, 6.483], [8.24, 9.061, 10.588], [10.612, 3.85, 9.939], [5.083, 3.545, 5.423], [2.225, 5.685, 1.084], [5.861, 9.036, 2.15], [6.062, 5.901, 6.568], [5.072, 2.838, 2.561]]}}, "run_times": ["r²SCAN response to a field in our DFT code, 4 runs (102 to 104 atoms): 27 to 32 s each on one H100."]}